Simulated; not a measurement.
{"formula": "RaN", "space_group": "C2/m", "property": "relaxed structure and formation energy", "method": {"name": "r²SCAN+rVV10", "program": "dft", "known_error": "On compounds with a large volume per atom in our tests, it missed measured formation enthalpies by 0.06 eV per atom and volumes by 1.7% on average."}, "notes": ["The values with spin–orbit coupling rest on a further run, with no atom moved and the spins started along c. All the others leave it out.", "The hull is built from a list of measured and predicted phases of these elements, in the same method. Most of those were relaxed by a learned potential and then loosely by DFT, which in a few left the potential's cell as it was.", "A label such as Ra1 counts that element's sites, in the structure's order.", "The formation energy is relative to bcc Ra and N₂ molecules.", "Nearly all the compounds of Ra from which the hull is built are copies of like elements' compounds, so a missing competing phase is likelier than usual.", "Radium has no stable isotope, so this crystal is radioactive.", "Its gap is called direct or indirect in the zone of the magnetic cell, which is twice as large as the crystal's primitive cell and folds its bands.", "r²SCAN+rVV10 can choose the wrong magnetic order, or give one to a crystal that really has none."], "caution": "Some of these results are doubtful; see the notes after them.", "structure": {"cell": {"a": 14.689, "b": 4.058, "c": 7.072, "beta": 91.83}, "sites": [["Ra", "4i", 0.141, 0, 0.4053], ["Ra", "4i", 0.3565, 0, 0.094], ["N", "4i", 0.0162, 0, 0.0814], ["N", "4i", 0.2632, 0, 0.7496]], "relaxed_in": "r²SCAN+rVV10", "before_relaxation": {"source": "a guess, made by putting other elements into another crystal's structure, with its cell estimated from like compounds, by learned potentials and a fit to DFT's volumes", "space_group": "C2/m", "cell": {"a": 14.641, "b": 4.082, "c": 7.302, "beta": 93.71}, "sites": [["Ra", "4i", 0.1446, 0, 0.3952], ["Ra", "4i", 0.3552, 0, 0.0966], ["N", "4i", 0.0118, 0, 0.0809], ["N", "4i", 0.2581, 0, 0.7496]]}}, "values": {"formation_energy_eV_per_atom": -0.495, "energy_above_hull_meV_per_atom": 27, "cohesive_energy_eV_per_atom": 3.73, "band_gap_eV": 0.52, "gap_is_direct": false, "least_direct_gap_eV": 0.57, "density_g_per_cm3": 7.57, "volume_Å3_per_atom": 26.34, "magnetic_order": "antiferromagnetic", "kind_of_order_is_decided_in_this_method": true, "net_moment_μB_per_formula_unit": 0.0, "formation_energy_with_spin_orbit_eV_per_atom": -0.502, "band_gap_with_spin_orbit_eV": 0.55, "dimensions_of_bonding": 3, "is_polar": false, "nearest_neighbours_Å": {"N–N": 1.23, "Ra–N": 2.72}, "neighbours": {"Ra1": "4 N (2 at 2.72, 1 at 2.89 and 1 at 2.98 Å) [RaN₄, with angles of 90, 91, 96 and 178°]", "Ra2": "7 N at 2.76 to 3.11 Å", "N1": "1 N at 1.23 Å and 5 Ra (1 at 2.89, 2 at 3.05 and 2 at 3.11 Å)", "N2": "6 Ra at 2.72 to 2.98 Å"}, "shortest_distances_of_other_pairs_Å": {"Ra–Ra": 3.91}, "lowest_mixture_of_other_formulas": [{"formula": "RaN2", "space_group": "C2/c", "share_of_atoms": 0.5, "formation_energy_eV_per_atom": -0.618, "structure_is_by_analogy": true}, {"formula": "Ra2N", "space_group": "R-3m", "share_of_atoms": 0.5, "formation_energy_eV_per_atom": -0.428, "structure_is_by_analogy": true}], "energy_above_that_mixture_meV_per_atom": 27}, "notes_on_the_results": {"notes": ["DFT reaches this structure both by itself and after a learned potential has taken the relaxation's first steps. No distortion of lower symmetry was looked for, except any that an order of spins or orbitals brings, so the crystal may be unstable against one.", "Through its 4 N, Ra1 shares edges with 5 Ra, and corners with 9 Ra (Ra–N–Ra 87 to 174°). Through its 7 N, Ra2 shares faces with 3 Ra, edges with 7 Ra, and corners with 7 Ra.", "Another structure of this formula, one built by analogy with a form of BaN, in space group P-1, lies 43 meV per atom above the crystal.", "The relaxed crystal is itself among the listed phases, one built by analogy with a form of SrN.", "Where a spin is spread over several atoms, as here, the gap in r²SCAN+rVV10 was typically about half of HSE06's in our tests."]}, "run_times": {"relaxation_and_ground_state": ["The learned potential PET-MAD, first guess at the structure, which DFT may not use (8 atoms): 14 s on 4 vCPUs (Intel Xeon).", "r²SCAN+rVV10 single point, 2 runs (8 atoms, 48 k-points, spin-polarised): 71 to 85 s each on 4 vCPUs (Intel Xeon).", "r²SCAN+rVV10 single point, 9 runs: from 16 s (8 atoms, 240 k-points, light settings) to 56 s (8 atoms, 432 k-points, spin-polarised) on 16 vCPUs, summing to 4.2 min.", "r²SCAN+rVV10 relaxation, 6 runs: from 2.1 min (8 atoms, 200 k-points, 11 steps) to 6.1 min (16 atoms, 60 k-points, spin-polarised, 8 steps) on 16 vCPUs, summing to 23 min.", "r²SCAN+rVV10 single point with band energies, 4 runs (16 atoms, spin-polarised): from 47 s (36 k-points, bands at 12 k-points) to 4.1 min (120 k-points, bands at 212 k-points) on 16 vCPUs, summing to 8.7 min.", "r²SCAN+rVV10+SOC single point with band energies (16 atoms, 36 k-points, bands at 12 k-points): 8.1 min on 16 vCPUs (Intel Xeon).", "Together these used 12 vCPU-hours."]}}